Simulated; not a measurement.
{"formula": "MoGa", "space_group": "P4/nmm", "property": "orbital make-up of the electronic states", "method": {"name": "r²SCAN, with Löwdin's projections of the states", "program": "our DFT code", "known_error": "In our tests on 61 crystals, our DFT code and VASP agreed within 0.05 eV on a centre and 1 point on a share nine times in ten, but another choice of orbitals often changes a share by 10 to 60% of itself, and typically moves a centre by 0.1 eV, or by 0.3 for an early metal's d and 0.7 for a metal's p."}, "notes": ["Our DFT code projects the states on free atoms' orbitals, made orthogonal by Löwdin's method, and our own script averages over energy, so counts and shares are approximate.", "A shell's centre is the mean energy of the middle 80% of its filled states, over all its element's atoms, and its marks are the means around their 10% and 90% points. Its count includes its share of the bonds, so a formally empty shell has one too.", "Energies are from the Fermi level, and states are counted down to −17 eV. A shell may have gaps between its marks, so its centre is a mean and needn't be a level. Weight in a distant band can pull a mark far out, and the centre too.", "Densities of states are of both spins, and are converged to about 5%, except beside narrow peaks and in dips. Those at the Fermi level are averaged over about 0.1 eV, so beside a steep edge they take in its tail.", "The rest of the states lies in shells that aren't named, such as most elements' outer s, or in no orbital, as between the atoms. Most metals' empty p shells aren't projected on, so their neighbours' counts and shares take in part of that weight."], "values": {"filled_shells": {"Mo 4d": {"electrons_per_atom": 5.3, "centre_eV": -2.36, "lower_mark_eV": -4.9, "upper_mark_eV": -0.6}, "Ga 4s": {"electrons_per_atom": 1.0, "centre_eV": -6.69, "lower_mark_eV": -10.2, "upper_mark_eV": -2.0}, "Ga 4p": {"electrons_per_atom": 2.1, "centre_eV": -3.71, "lower_mark_eV": -8.4, "upper_mark_eV": -0.8}}, "states_at_the_fermi_level_per_eV_per_atom": 0.5, "mean_states_per_eV_per_atom_in_ranges_from_the_fermi_level": {"−1.5 to 0 eV": 0.69, "−0.3 to 0 eV": 0.51, "0 to 0.3 eV": 0.46, "0 to 1.5 eV": 0.37}, "shares_at_the_fermi_level_percent": {"Mo 4d": 71, "Ga 4p": 19, "Ga 4s": 6, "the rest": 5}, "states_at_the_fermi_level_per_eV_per_atom_of_its_element": {"Mo 4d": 0.7, "Ga 4s": 0.061, "Ga 4p": 0.18}}, "structure": {"origin_choice": 2, "cell": {"a": 3.278, "c": 5.673}, "sites": [["Mo", "2c", 0.25, 0.25, 0.117], ["Ga", "2c", 0.25, 0.25, 0.6209]], "relaxed_in": "r²SCAN", "starting_structure": "a calculated one from the Alexandria database"}, "ground_state": {"method": "r²SCAN", "program": "our DFT code", "energy_above_hull_meV_per_atom": 104, "magnetic_order": "none"}, "notes_on_the_results": {"notes": ["Within 1.5 eV of the Fermi level the density of states, per eV and atom and averaged over about 0.1 eV, is highest (1.03) at the lower end of that range. Within 1.5 eV of the Fermi level it is lowest (0.29) at +1.15 eV."]}, "run_times": {"this_property": ["Our DFT code, r²SCAN single point with density of states (4 atoms, 726 k-points, 4,800-point k-mesh for the density of states): 18 s on 4 vCPUs (AMD EPYC)."]}}